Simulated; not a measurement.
{"formula": "ScHf5Zr2", "space_group": "Fmm2", "property": "relaxed structure and formation energy", "method": {"name": "r²SCAN", "program": "dft", "known_error": "On alloys and other crystals with few anions or none in our tests, it missed measured formation enthalpies by 0.05 eV per atom and volumes by 1.5% on average. Its competing phases and elements may have used any of our builds. Put on one zero, their energies agreed within 0.13 meV per atom in nine of ten, but about one magnetic run in fifty ended in another state."}, "notes": ["A learned potential took the relaxation's first steps, and DFT finished it. No distortion of lower symmetry was looked for, except any that an order of spins or orbitals brings, so the crystal may be unstable against one.", "The values with spin–orbit coupling rest on a further run, with no atom moved. All the others leave it out.", "The hull is built from a list of measured and predicted phases of these elements, in the same method. Most of those were relaxed by a learned potential and then loosely by DFT, which in a few left the potential's cell as it was.", "In our tests the cohesive energies of 22 transition metals missed by 0.4 eV per atom on average, and a compound carries its elements' errors in proportion.", "The states at the Fermi level are averaged over about 0.1 eV.", "A label such as Hf1 counts that element's sites, in the structure's order.", "The formation energy is relative to hcp Sc (ferromagnetic in r²SCAN, unlike the real metal; the moments lower that metal by about 40 meV per Sc atom), hcp Hf and ω-Zr (lower in r²SCAN than its usual form).", "Our list of phases has no other structure of this formula, so none was compared."], "structure": {"cell": {"a": 6.444, "b": 10.121, "c": 11.173}, "sites": [["Sc", "4a", 0, 0, 0], ["Hf", "4a", 0, 0, 0.4998], ["Hf", "8b", 0.25, 0.25, 0.0839], ["Hf", "8d", 0.2493, 0, 0.2488], ["Zr", "8c", 0, 0.25, 0.3317]], "relaxed_in": "r²SCAN", "before_relaxation": {"source": "a calculated one from the Alexandria database", "space_group": "Fmm2", "cell": {"a": 6.429, "b": 10.163, "c": 11.147}, "sites": [["Sc", "4a", 0, 0, 0], ["Hf", "4a", 0, 0, 0.4999], ["Hf", "8b", 0.25, 0.25, 0.0835], ["Hf", "8d", 0.2494, 0, 0.249], ["Zr", "8c", 0, 0.2499, 0.3318]]}}, "values": {"formation_energy_eV_per_atom": 0.003, "energy_above_hull_meV_per_atom": 18, "cohesive_energy_eV_per_atom": 5.9, "band_gap_eV": 0.0, "states_at_fermi_level_per_eV_per_atom": 0.63, "unenhanced_sommerfeld_coefficient_mJ_per_K2_per_mol_of_atoms": 1.48, "density_g_per_cm3": 10.21, "volume_Å3_per_atom": 22.77, "magnetic_order": "none", "formation_energy_with_spin_orbit_eV_per_atom": 0.002, "band_gap_with_spin_orbit_eV": 0.0, "states_at_fermi_level_with_spin_orbit_per_eV_per_atom": 0.63, "dimensions_of_bonding": 3, "is_polar": true, "nearest_neighbours_Å": {"Hf–Hf": 3.13, "Hf–Zr": 3.14, "Sc–Hf": 3.14}, "neighbours": {"Sc": "10 Hf at 3.14 to 3.24 Å and 2 Zr at 3.15 Å [anticuboctahedron]", "Hf1": "8 Hf (4 at 3.14, 2 at 3.22 and 2 at 3.23 Å), 2 Zr at 3.15 Å and 2 Sc at 3.22 Å [anticuboctahedron]", "Hf2": "6 Hf (2 at 3.13, 2 at 3.14 and 2 at 3.22 Å), 2 Sc at 3.14 Å and 4 Zr (2 at 3.20 and 2 at 3.25 Å) [anticuboctahedron]", "Hf3": "6 Hf at 3.13 to 3.23 Å, 4 Zr at 3.14 Å and 2 Sc at 3.21 and 3.24 Å [anticuboctahedron]", "Zr": "9 Hf at 3.14 to 3.25 Å, 1 Sc at 3.15 Å and 2 Zr at 3.22 Å [anticuboctahedron]"}, "lowest_mixture_of_other_formulas": [{"formula": "ScHf5", "space_group": "P-62m", "share_of_atoms": 0.6, "formation_energy_eV_per_atom": -0.006, "structure_is_from": "the Materials Project"}, {"formula": "HfZr2", "space_group": "P6/mmm", "share_of_atoms": 0.375, "formation_energy_eV_per_atom": -0.03, "structure_is_from": "OQMD"}, {"formula": "Sc", "share_of_atoms": 0.025}], "energy_above_that_mixture_meV_per_atom": 18}, "notes_on_the_results": {"notes": ["No lower state came from starting with parallel or opposed spins."]}, "run_times": {"relaxation_and_ground_state": ["The learned potential PET-MAD, first guess at the structure, which DFT may not use (8 atoms): 13 s on 4 vCPUs (AMD EPYC).", "r²SCAN single point, 7 runs (8 atoms): from 31 s (45 k-points, spin-polarised) to 87 s (500 k-points) on 4 vCPUs (Intel Xeon), summing to 6.9 min.", "r²SCAN single point, 4 runs (spin-polarised, light settings): from 16 s (8 atoms, 192 k-points) to 55 s (16 atoms, 96 k-points) on 16 vCPUs, summing to 2.4 min.", "r²SCAN relaxation (8 atoms, 6×6×6 k-mesh, 5 steps): 16 s on 16 vCPUs (Intel Xeon).", "r²SCAN single point with band energies (8 atoms, 256 k-points, bands at 223 k-points): 33 s on 16 vCPUs (Intel Xeon).", "r²SCAN single point with density of states (8 atoms, 5×5×5 k-mesh, 10×10×10 k-mesh for the density of states): 22 s on 16 vCPUs (Intel Xeon).", "r²SCAN+SOC single point with density of states (8 atoms, 5×5×5 k-mesh, 10×10×10 k-mesh for the density of states): 67 s on 16 vCPUs (Intel Xeon).", "Together these used 1.7 vCPU-hours."]}}